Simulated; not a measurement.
{"formula": "CsKPaBr6", "space_group": "P-31c", "property": "relaxed structure and formation energy", "method": {"name": "r²SCAN+rVV10", "program": "dft", "known_error": "On compounds of Pa to Cm in our tests, with or without rVV10, it missed over 50 measured formation enthalpies by 0.07 to 0.08 eV per atom and 147 volumes by 2.2% on average. Its competing phases and elements may have used any of our builds. Put on one zero, their energies agreed within 0.13 meV per atom in nine of ten, but about one magnetic run in fifty ended in another state."}, "notes": ["A learned potential took the relaxation's first steps, and DFT finished it. No distortion of lower symmetry was looked for, except any that an order of spins or orbitals brings, so the crystal may be unstable against one.", "The values with spin–orbit coupling rest on a further run, with no atom moved and the spins started along c. All the others leave it out. With Pa to Cm we haven't tested the coupling's effect on the formation energy against measurement, and it can differ much between functionals and between programs.", "The hull is built from a list of measured and predicted phases of these elements, in the same method. Most of those were relaxed by a learned potential and then loosely by DFT, which in a few left the potential's cell as it was.", "In our tests the cohesive energies of Th to Cm missed by up to 1 eV per atom.", "Our list of phases has no other structure of this formula, so none was compared.", "Few compounds of Pa have been made, so a missing competing phase is likelier than usual.", "A partly filled 5f shell has several states in r²SCAN, and a calculation can end in one that is up to 0.1 eV per atom above the lowest, with another gap and another ranking of the magnetic orders.", "The moments on protactinium are the spins alone, without the orbital moment, which opposes the spin and is usually as large or larger. The real moments on protactinium, and their order, may be quite different, or they may vanish.", "Protactinium has no stable isotope, so this crystal is radioactive.", "With spin–orbit coupling a gap in r²SCAN+rVV10 is usually too narrow, so it needn't be nearer the real one than the gap without.", "r²SCAN+rVV10 can choose the wrong magnetic order, or give one to a crystal that really has none."], "caution": "Some of these results are doubtful; see the notes after them.", "values": {"formation_energy_eV_per_atom": -1.852, "energy_above_hull_meV_per_atom": 65, "cohesive_energy_eV_per_atom": 3.79, "band_gap_eV": 1.29, "gap_is_direct": true, "least_direct_gap_eV": 1.29, "density_g_per_cm3": 3.76, "volume_Å3_per_atom": 43.29, "magnetic_order": "ferromagnetic", "kind_of_order_is_decided_in_this_method": false, "net_moment_μB_per_formula_unit": 1.0, "formation_energy_with_spin_orbit_eV_per_atom": -1.849, "band_gap_with_spin_orbit_eV": 1.04, "dimensions_of_bonding": 3, "is_polar": false, "nearest_neighbours_Å": {"Pa–Br": 2.81, "K–Br": 3.27, "Cs–Br": 3.55}, "neighbours": {"Cs": "6 Br at 3.55 Å [CsBr₆ octahedron, angles 83 to 97°]", "K": "6 Br at 3.27 Å [KBr₆ octahedron, angles 72 to 97°]", "Pa": "6 Br at 2.81 Å [PaBr₆ octahedron, angles 86 to 95°]", "Br": "1 Pa at 2.81 Å, 1 K at 3.27 Å and 1 Cs at 3.55 Å"}, "lowest_mixture_of_other_formulas": [{"formula": "Cs2PaBr6", "space_group": "Fm-3m", "share_of_atoms": 0.5, "formation_energy_eV_per_atom": -1.963, "structure_is_by_analogy": true}, {"formula": "K2PaBr6", "space_group": "P2_1/c", "share_of_atoms": 0.5, "formation_energy_eV_per_atom": -1.873, "structure_is_from": "Alexandria"}], "energy_above_that_mixture_meV_per_atom": 65}, "structure": {"cell": {"a": 8.147, "c": 13.555}, "sites": [["Cs", "2b", 0, 0, 0], ["K", "2c", "1/3", "2/3", 0.25], ["Pa", "2d", "2/3", "1/3", 0.25], ["Br", "12i", 0.0422, 0.3971, 0.6301]], "relaxed_in": "r²SCAN+rVV10", "before_relaxation": {"source": "a calculated one from the Alexandria database", "space_group": "P-31c", "cell": {"a": 8.23, "c": 14.791}, "sites": [["Cs", "2b", 0, 0, 0], ["K", "2c", "1/3", "2/3", 0.25], ["Pa", "2d", "2/3", "1/3", 0.25], ["Br", "12i", 0.0475, 0.3936, 0.6398]]}}, "notes_on_the_results": {"notes": ["The formation energy is relative to bcc Cs, bcc K, tetragonal Pa and solid Br₂.", "The magnetic order is undecided, since the lowest states are too close to rank with confidence. The spins lie 8.1 Å or more apart and hardly couple, so they would be paramagnetic at all but the lowest temperatures.", "The band gap is direct, at Γ. Both edges of the gap belong to the majority spin. r²SCAN puts the filled 5f levels of protactinium too high and the empty ones too low, so the real gap may be much wider than r²SCAN's, as it was by 1.5 to 2 eV in our tests of three dioxides."]}, "run_times": {"relaxation_and_ground_state": ["The learned potential PET-MAD, first guess at the structure, which DFT may not use (18 atoms): 6 s on 4 vCPUs (AMD EPYC).", "r²SCAN+rVV10 single point, 4 runs (18 atoms, 18 k-points): from 15 s (light settings) to 32 s (spin-polarised) on 4 vCPUs (Intel Xeon), summing to 97 s.", "r²SCAN+rVV10 single point, 11 runs (spin-polarised, light settings): from 9 s (18 atoms, 48 k-points) to 52 s (36 atoms, 32 k-points) on 16 vCPUs, summing to 4.5 min.", "r²SCAN+rVV10 relaxation, 6 runs (18 atoms, spin-polarised): from 13 s (18 k-points, 2 steps) to 28 s (75 k-points, 2 steps) on 16 vCPUs (Intel Xeon), summing to 1.9 min.", "r²SCAN+rVV10 single point with band energies, 3 runs (18 atoms, spin-polarised): from 9 s (12 k-points, bands at 11 k-points) to 45 s (75 k-points, bands at 31 k-points) on 16 vCPUs, summing to 80 s.", "r²SCAN+rVV10+SOC single point with band energies, 2 runs (18 atoms, 12 k-points): 41 s (bands at 11 k-points) and 41 s (with a search for the band edges over many further k-points) on 16 vCPUs (Intel Xeon).", "Together these used 2.5 vCPU-hours."]}}